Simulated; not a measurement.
{"formula": "ZrPd5Au6", "space_group": "Immm", "property": "Bader charges", "method": {"name": "r²SCAN, with Bader's analysis of the density", "program": "our DFT code", "known_error": "In our tests on over 100 crystals, our DFT code's and VASP's mean charges of an element differed by 0.01 e in the median, and by about 0.3 e at most, in perchlorates, where our DFT code's match a calculation with all the electrons."}, "notes": ["Sites are numbered by element in the order of the structure's list, and are given only where an element's atoms differ by 0.05 e or more.", "A Bader charge is not an oxidation state: in a salt it's usually smaller, and in an alloy it also counts how the atoms share the space.", "Our own script averages the atoms' charges, and gives any maximum of the density on a bond between two like atoms of a non-metal or metalloid to those atoms.", "Electrons between the atoms, as in an electride, count as an atom's unless the density has a maximum there.", "The values leave out spin–orbit coupling."], "structure": {"cell": {"a": 4.045, "b": 8.026, "c": 12.251}, "sites": [["Zr", "2a", 0, 0, 0], ["Pd", "2d", 0.5, 0, 0.5], ["Pd", "4i", 0, 0, 0.3313], ["Pd", "4j", 0.5, 0, 0.1582], ["Au", "4h", 0, 0.2405, 0.5], ["Au", "8l", 0, 0.2531, 0.1678]], "relaxed_in": "r²SCAN", "starting_structure": "a calculated one from the Alexandria database"}, "values": {"mean_charges_e": {"Zr": 1.92, "Pd": -0.06, "Au": -0.27}, "charges_of_unlike_sites_e": {"Pd1": 0.01, "Pd2": 0.03, "Pd3": -0.2, "Au1": -0.34, "Au2": -0.23}, "mean_basin_volumes_Å3": {"Zr": 12.2, "Pd": 15.7, "Au": 18.0}}, "ground_state": {"method": "r²SCAN", "program": "our DFT code", "energy_above_hull_meV_per_atom": 44, "magnetic_order": "none"}, "run_times": {"this_property": ["Our DFT code, r²SCAN single point with Bader charges (12 atoms, 432 k-points): 69 s on 4 vCPUs (Intel Xeon)."]}}